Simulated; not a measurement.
{"formula": "Ti4VN", "space_group": "Cmc2_1", "property": "magnetic ordering temperature, exchange couplings and magnons", "method": {"name": "r²SCAN linear response, with a classical Monte Carlo", "program": "The DFT code and UppASD 6.0.2"}, "notes": ["The spins are turned slightly, with all the electrons free to relax, and the energy is mapped on E = −Σ J e·e over pairs of unit vectors, so a positive J favours parallel spins.", "The Curie–Weiss temperature is much rougher than an ordering temperature, and can have the wrong sign where couplings compete.", "A coupling's neighbours are the number of such pairs that an atom of its first site has, on average.", "An element's sites are numbered as they come in the structure.", "The remaining notes are on the crystal's structure and ground state.", "r²SCAN can give a metal moments that are too large, or that the real one lacks, and can choose the wrong order."], "caution": "Some of these results are doubtful; see the notes after them.", "values": {"curie_temperature_K": 500, "mean_field_temperature_K": 745, "curie_weiss_temperature_K": 745, "model_keeps_the_order": true, "magnon_bandwidth_meV": 587, "mean_spins_with_what_they_induce_μB": {"V": 1.07}, "chief_couplings": [{"pair": "V–V", "distance_Å": 4.26, "neighbours": 2, "J_meV": 55.2}, {"pair": "V–V", "distance_Å": 4.36, "neighbours": 2, "J_meV": 4.5}, {"pair": "V–V", "distance_Å": 5.28, "neighbours": 4, "J_meV": 8.8}, {"pair": "V–V", "distance_Å": 5.74, "neighbours": 2, "J_meV": 6.3}, {"pair": "V–V", "distance_Å": 6.1, "neighbours": 4, "J_meV": 6.0}, {"pair": "V–V", "distance_Å": 7.48, "neighbours": 4, "J_meV": -3.2}]}, "structure": {"cell": {"a": 4.263, "b": 14.342, "c": 5.74}, "sites": [["Ti", "4a", 0, 0.0173, 0], ["Ti", "4a", 0, 0.1792, 0.4191], ["Ti", "4a", 0, 0.2085, 0.9283], ["Ti", "4a", 0, 0.4038, 0.2056], ["V", "4a", 0, 0.3854, 0.6996], ["N", "4a", 0, 0.0986, 0.7038]], "relaxed_in": "r²SCAN", "starting_structure": "a calculated one from the Alexandria database"}, "ground_state": {"method": "r²SCAN", "program": "dft", "energy_above_hull_meV_per_atom": 79, "magnetic_order": "ferromagnetic"}, "notes_on_the_results": {"notes": ["In this calculation it is a metal. The moments on Ti1 (0.13 μB), Ti2 (0.20 μB) and Ti3 (0.50 μB) count as induced, and not as spins. Induced moments are by Hirshfeld's partitioning.", "All of one atom's couplings add up to: V +193 meV. The model fades them out between 12 and 24 Å, and each sum is of the faded ones, though the chief couplings are given whole.", "In the model this order is stable against every small turn, so no spiral, canting or other order lies lower.", "In one direction its order has next to no stiffness, since its layers or chains are hardly coupled or since couplings cancel, and a lone layer or chain of such spins never quite orders. So the Monte Carlo's figure is only an estimate: the temperature at which the order spreads across the finite sample that was simulated, or across one of its layers. Whether and where the real crystal orders would depend on its anisotropy and on quantum fluctuations, which are left out.", "The magnons are from linear spin-wave theory without anisotropy, and the long waves' energy doesn't go as the square of their wavevector, so no stiffness is given for them. The higher magnons would be broadened by the electrons' spin flips. The model holds these small moments at a fixed size, so its magnons may be far off.", "The response is on a k-mesh of 576 points, with a smearing of 0.1 eV.", "Moments this small change their size as they turn, which the model leaves out, so the temperatures may be wrong by a factor of two or more.", "A metal's distant couplings converge slowly. In our test on 142 metals of up to 16 atoms, by the force theorem, a k-mesh 1.5 times as fine, with the couplings faded out by 36 Å, changed the mean-field temperature by a median 1%. It changed those stiffnesses and magnon speeds that we would give as values by a median 3%, and one in ten by over 14%, and it reversed the order's stability against small turns in 9 of the metals."]}, "run_times": {"this_property": ["r²SCAN single point (12 atoms, 120 k-points, spin-polarised, light settings): 30 s on 4 vCPUs (Intel Xeon).", "r²SCAN single point with exchange couplings (12 atoms, 576 k-points, spin-polarised): 15 min on 16 vCPUs (Intel Xeon).", "UppASD, classical Heisenberg Monte Carlo temperature scan with the model's ground state and spin waves (2 spins and 658 couplings per cell, supercells of some thousands of spins): 7.6 min on 2 vCPUs (Intel Xeon).", "Together these used 4.2 vCPU-hours."]}}